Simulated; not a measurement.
{"formula": "Hg2P3Cl", "space_group": "C2/c", "property": "point defect", "of": {"defect": "interstitial H"}, "method": {"name": "HSE06 supercell at one k-point, with the atoms held where r²SCAN left them after a search in PBEsol, and corrected for its size", "program": "VASP 6.6.1, with our DFT code for the band gap and the permittivities, and pydefect 0.10.1 for the correction"}, "notes": ["Charges from +1 to −1 were calculated, in a supercell of 48 atoms whose images lie 10.2 Å apart. There, at one mean-value k-point, away from Γ, VASP relaxed 14 defect structures with PBEsol, and then, with r²SCAN, the best at each charge that the defect held. A relaxation stops, often at its first step in the second functional, once it is predicted to gain under 4 meV more in the first or 8 meV in the second, and that gain is counted. One that runs out of steps may have up to 50 meV left. The size correction (after Kumagai and Oba) uses a static permittivity of 17 to 22 by axis.", "VASP then ran HSE06 on three of the defect's structures and on the perfect cell, with the atoms held. Those are the states that were stable in r²SCAN or might become so, and the hybrid hasn't tested any other charge. The valence-band top is the perfect cell's highest level, moved by r²SCAN's step from its k-point to the true top, and the gap of 1.7 eV is HSE06's by our DFT code. These values leave out spin–orbit coupling, which hardly changes the ground state's gap.", "Only its likeliest places were calculated, so a lower one may have been missed. Only the nearest neighbours are listed, so longer bonds may be left out.", "The remaining notes are on the crystal's structure and ground state.", "The gap in r²SCAN is typically 20 to 30% too narrow, by our tests."], "values": {"host_band_gap_eV": 1.74, "stable_charges": [1, -1], "transition_levels": [{"charges": "+1/-1", "above_valence_band_eV": 1.56, "below_conduction_band_eV": 0.18}]}, "structure": {"cell": {"a": 7.902, "b": 8.888, "c": 7.697, "beta": 97.99}, "sites": [["Hg", "8f", 0.2238, 0.1352, 0.1673], ["P", "4e", 0, 0.306, 0.25], ["P", "8f", 0.117, 0.4426, 0.4736], ["Cl", "4e", 0, 0.8722, 0.25]], "relaxed_in": "r²SCAN", "starting_structure": "a calculated one from the Materials Project"}, "ground_state": {"method": "r²SCAN", "program": "our DFT code", "energy_above_hull_meV_per_atom": 0, "magnetic_order": "none"}, "notes_on_the_results": {"notes": ["As the Fermi level rises through the gap, the defect's charge goes from +1 to −1. (+1/−1) lies 1.56 eV above the valence-band top and 0.18 eV below the conduction-band bottom. It takes more than one electron at once (negative U), and there the charge 0 lies 0.17 eV higher by a hydrogen-like estimate.", "Counting from the valence-band top, the study from r²SCAN's energies, in the same gap, has (+1/−1) at 1.48 eV.", "At a charge of +1, it has 1 P at 1.42 Å. At a charge of −1, it has 1 P at 1.46 Å."], "on_the_method": {"known_error": "This sort of defect wasn't checked systematically, but donors' levels deeper than 0.1 eV were 0.3 eV from measured ones on average, and anion vacancies' 0.5 eV."}}, "run_times": {"this_property": ["Our DFT code, r²SCAN single point (12 atoms, 36 k-points): 8 s on 4 vCPUs (AMD EPYC).", "Our DFT code, r²SCAN single point (12 atoms, 192 k-points): 7 s on 16 vCPUs (AMD EPYC).", "Our DFT code, HSE06 single point with band energies (12 atoms, 63 k-points, bands at 3 k-points): 2.4 min on 16 vCPUs (AMD EPYC).", "Our DFT code, r²SCAN single point with band energies (12 atoms, 75 k-points, bands at 4 k-points): 11 s on 4 vCPUs (AMD EPYC).", "Our DFT code, r²SCAN DFPT Γ-point phonons, permittivity and Born charges with their ground state (12 atoms, 60 k-points, further k-points of its own for the field's response): 69 s on 16 vCPUs (Intel Xeon).", "pydefect, finite-size charge corrections, 16 runs: 2 s each on 4 vCPUs (Intel Xeon), summing to 32 s.", "Its runs, timed or not, include those on the perfect crystal, and the semilocal search for the defect's structures."]}}